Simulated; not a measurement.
{"formula": "FeRh2Pt5", "space_group": "Fmmm", "property": "plasma frequency and Fermi velocity", "method": {"name": "r²SCAN", "program": "The DFT code and BoltzTraP2 26.3.1", "known_error": "In our tests on 28 metals, its plasma frequencies missed the measured ones by 13% in the median and were mostly too high, most of all in the magnets Fe and FeSn, at 1.7 and 2.6 times the measured."}, "notes": ["BoltzTraP2 interpolated the bands from 12511 irreducible k-points. The sums over the Fermi surface are at 300 K, without spin–orbit coupling. The plasma frequency is Drude's, unscreened. All electrons are taken to have one mean free path λ, which isn't calculated. Correlations that make electrons heavier are left out.", "These are the figures of the magnetic order that is given, and can change much with that order.", "The remaining notes are on the crystal's structure and ground state.", "r²SCAN puts the magnetic metals Cr, Fe and Co too low in energy beside many of their compounds, so one that has been made can seem unstable, most of all where that element is among its competing phases.", "The magnetic orders were compared without spin–orbit coupling, which is strong on Rh, and can change which is lowest.", "r²SCAN can give a metal moments that are too large, or that the real one lacks, and can choose the wrong order."], "structure": {"cell": {"a": 5.476, "b": 7.839, "c": 10.955}, "sites": [["Fe", "4a", 0, 0, 0], ["Rh", "8i", 0, 0, 0.2481], ["Pt", "4b", 0, 0, 0.5], ["Pt", "16j", 0.25, 0.25, 0.1252]], "relaxed_in": "r²SCAN", "starting_structure": "a calculated one from the Alexandria database"}, "values": {"plasma_frequency_eV": 5.07, "rms_fermi_velocity_1e5_m_per_s": 3.78, "resistivity_times_mean_free_path_1e-16_ohm_m2": 8.46, "lowest_plasma_frequency_eV": 4.91, "highest_plasma_frequency_eV": 5.16, "resistivity_times_mean_free_path_along_best_axis_1e-16_ohm_m2": 8.28, "resistivity_times_mean_free_path_along_worst_axis_1e-16_ohm_m2": 8.61, "spin_polarisation_of_current_percent": 9}, "ground_state": {"method": "r²SCAN", "program": "dft", "energy_above_hull_meV_per_atom": 38, "magnetic_order": "ferromagnetic"}, "notes_on_the_results": {"notes": ["The plasma frequency is 5.16 eV along c, 5.13 along a and 4.91 along b, with a root mean square of 5.07.", "The resistivity times λ is 8.28 × 10⁻¹⁶ Ω m² along c, 8.50 along b and 8.61 along a, with a harmonic mean of 8.46.", "The mean plasma frequency is 3.74 eV for the majority spin and 3.42 eV for the minority spin, which add in squares. In these sums the two spins have 0.48 and 0.54 states per eV and atom, with root-mean-square velocities of 4.07 and 3.50 × 10⁵ m/s. With one relaxation time, the current's spin polarisation is 9%, in favour of the majority spin."]}, "run_times": {"this_property": ["r²SCAN single point with band energies, 52 runs (8 atoms, 972 k-points, spin-polarised): from 22 s (bands at 481 k-points) to 44 s (bands at 320 k-points) on 16 vCPUs (AMD EPYC), summing to 27 min.", "BoltzTraP2, band interpolation and Boltzmann transport, 4 runs (8 atoms): from 14 s (17 bands, 106 irreducible k-points) to 49 s (18 bands, 2,032 irreducible k-points) on 4 vCPUs (AMD EPYC), summing to 1.7 min.", "BoltzTraP2, band interpolation and Boltzmann transport, 2 runs (8 atoms, 18 bands): 2.3 min (5,782 irreducible k-points) and 12 min (12,511 irreducible k-points) on 32 vCPUs (AMD EPYC).", "Together these used 15 vCPU-hours."]}}